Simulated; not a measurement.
{"formula": "LiSn(NH2)3", "space_group": "P2_1/c", "property": "orbital make-up of the electronic states", "method": {"name": "r²SCAN+rVV10, with Löwdin's projections of the states", "program": "our DFT code", "known_error": "In our tests on 61 crystals, our DFT code and VASP agreed within 0.05 eV on a centre and 1 point on a share nine times in ten, but another choice of orbitals often changes a share by 10 to 60% of itself, and typically moves a centre by 0.1 eV, or by 0.3 for an early metal's d and 0.7 for a metal's p."}, "notes": ["Our DFT code projects the states on free atoms' orbitals, made orthogonal by Löwdin's method, and our own script averages over energy, so counts and shares are approximate.", "A shell's centre is the mean energy of the middle 80% of its filled states, over all its element's atoms, and its marks are the means around their 10% and 90% points. Its count includes its share of the bonds, so a formally empty shell has one too.", "What a shell has below the lowest energy that is counted, as in the 2s bands of N, O and F, is left out, so its count can be short.", "Energies are from the valence-band top, and states are counted down to −12 eV, or −17 for Sn 5s. A shell may have gaps between its marks, so its centre is a mean and needn't be a level. Weight in a distant band can pull a mark far out, and the centre too.", "The shares of the highest filled and the lowest empty state are means over any states that are degenerate with them. Those within 0.3 eV can differ, since a flatter band nearby can outweigh that state.", "The rest of the states lies in shells that aren't named, such as most elements' outer s, or in no orbital, as between the atoms. Most metals' empty p shells aren't projected on, so their neighbours' counts and shares take in part of that weight.", "These states are calculated without spin–orbit coupling, which would split Sn 5p.", "The remaining notes are on the crystal's structure and ground state.", "The gap in r²SCAN+rVV10 is typically 20 to 30% too narrow, by our tests."], "structure": {"cell": {"a": 7.978, "b": 7.034, "c": 11.637, "beta": 134.88}, "sites": [["Li", "4e", 0.122, 0.012, 0.4703], ["Sn", "4e", 0.2041, 0.6451, 0.7275], ["N", "4e", 0.1617, 0.2226, 0.9267], ["N", "4e", 0.2511, 0.6978, 0.9307], ["N", "4e", 0.2537, 0.5589, 0.1974], ["H", "4e", 0.1969, 0.6679, 0.4245], ["H", "4e", 0.2078, 0.2171, 0.8647], ["H", "4e", 0.2753, 0.1362, 0.0245], ["H", "4e", 0.2891, 0.0191, 0.7863], ["H", "4e", 0.4072, 0.5486, 0.2256], ["H", "4e", 0.4267, 0.6944, 1.0355]], "relaxed_in": "r²SCAN+rVV10", "starting_structure": "a calculated one from the Materials Project"}, "values": {"filled_shells": {"Sn 5s": {"electrons_per_atom": 1.5, "centre_eV": -4.71, "lower_mark_eV": -8.8, "upper_mark_eV": -0.2}, "Sn 5p": {"electrons_per_atom": 1.6, "centre_eV": -1.9, "lower_mark_eV": -4.8, "upper_mark_eV": -0.1}, "N 2p": {"electrons_per_atom": 4.4, "centre_eV": -4.01, "lower_mark_eV": -7.0, "upper_mark_eV": -1.1}, "H 1s": {"electrons_per_atom": 0.4, "centre_eV": -6.43, "lower_mark_eV": -7.3, "upper_mark_eV": -3.5}}, "shares_within_0.3_eV_of_the_valence_band_top_percent": {"N 2p": 38, "Sn 5p": 34, "Sn 5s": 23, "H 1s": 2, "the rest": 3}, "shares_within_0.3_eV_of_the_conduction_band_bottom_percent": {"Sn 5p": 52, "H 1s": 11, "N 2p": 10, "Sn 5s": 1, "the rest": 26}, "shares_of_the_highest_filled_state_percent": {"N 2p": 37, "Sn 5p": 35, "Sn 5s": 24, "H 1s": 2, "the rest": 2}, "shares_of_the_lowest_empty_state_percent": {"Sn 5p": 60, "H 1s": 9, "N 2p": 8, "the rest": 23}}, "ground_state": {"method": "r²SCAN+rVV10", "program": "our DFT code", "energy_above_hull_meV_per_atom": 0, "magnetic_order": "none"}, "run_times": {"this_property": ["Our DFT code, r²SCAN+rVV10 single point with density of states (44 atoms, 48 k-points, 392-point k-mesh for the density of states): 48 s on 16 vCPUs (AMD EPYC)."]}}